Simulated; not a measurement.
{"material": "amorphous BaTiO₃ on InP", "family": "amorphous insulators on silicon, germanium and other cubic channels", "design": {"channel": "InP", "host": "Ti", "guest": "Ba", "share": 0.5, "nitrogen": 0}, "what": "one cell of amorphous BaTiO₃", "formula": "Ba20Ti20O60", "method": "Quenched from the melt with the learned potential PET-MAD, which also gave the vibrations, and relaxed with its cell in r²SCAN (our DFT code). The gap with vibrations is from one snapshot, so its difference from the gap at rest is noisy. A gap is at Γ. It passes over one filled level for every 20 anions, and up to as many empty ones that are spread over fewer than ten atoms. The optical permittivity is from r²SCAN in VASP.", "check_against_measurements": {"summary": "This method failed its check, against internal photoemission from one group on 12 channels and photoemission from seven groups on silicon. Between channels, a change in the insulator's conduction edge over the channel's valence edge was 0.68 eV off (root mean square), where 0.5 was allowed and predicting no change gives 0.70. A change of insulator was 0.69 eV off for electrons, against 0.64, and 0.87 for holes, against 0.92. Without silica, both were about twice as far off as predicting no change. Against internal photoemission, the conduction edges of insulators other than silica lay 0.5 eV too low on silicon, on average, and 0.5 eV too high on germanium. Barriers for holes were 0.7 eV too high on average, and Al₂O₃'s and HfO₂'s on silicon 0.9 to 2.3 eV too high. Nine of the alloy channels weren't compared, SiGe among them. The channel's gap, which the barrier for electrons subtracts, is unchecked, as are the density, the permittivity and the bonds.", "properties": {}}, "caveats": ["By our own rule, a cell is partly crystallised if its cations' strongest Bragg peak is over half a perfect crystal's. Glassy ones have 0.15 to 0.4 of it, and some lie between.", "The hybrid's gaps of these glasses can miss those of real films by about 2 eV either way. Silica's is 9.9 eV against a measured 8.9 (Afanas'ev and Stesmans, 2000)."], "quench_ps": 13.8, "partly_crystallised": false, "density_g_cm3": 4.327, "optical_permittivity_zz": 3.362, "gap_ev": {"r2scan": 4.184, "hse06": 5.164, "dielectric_dependent_pbe0": 6.393, "dielectric_dependent_pbe0_with_vibrations": 6.02}, "cations": {"Ba": {"anions_around": 6.85, "median_bond_angstrom": 2.763}, "Ti": {"anions_around": 4.4, "median_bond_angstrom": 1.857}}, "largest_force_left_ev_angstrom": 0.057, "structure_from_learned_potential": {"lattice_angstrom": [[12.245, 0.0, 0.0], [0.0, 12.245, 0.0], [0.0, 0.0, 12.245]], "sites_fractional": [["Ba", 0.7104, 0.0569, 0.0696], ["O", 0.1916, 0.6501, 0.2831], ["O", 0.8036, 0.6767, 0.8652], ["Ti", 0.902, 0.3712, 0.3339], ["Ba", 0.6489, 0.2019, 0.4515], ["Ti", 0.5788, 0.5711, 0.187], ["Ti", 0.0351, 0.2106, 0.1581], ["Ba", 0.3246, 0.0815, 0.42], ["O", 0.9923, 0.822, 0.8022], ["O", 0.056, 0.8302, 0.2088], ["O", 0.7785, 0.2668, 0.0732], ["Ba", 0.6159, 0.6789, 0.7479], ["O", 0.6714, 0.8921, 0.2157], ["Ti", 0.7291, 0.9972, 0.6785], ["O", 0.3702, 0.9749, 0.9056], ["Ti", 0.7561, 0.2155, 0.7814], ["Ba", 0.4656, 0.1301, 0.7552], ["O", 0.4576, 0.6744, 0.2054], ["Ba", 0.4598, 0.9042, 0.1906], ["Ti", 0.9172, 0.6988, 0.778], ["O", 0.11, 0.9657, 0.0237], ["O", 0.2449, 0.4891, 0.7783], ["Ti", 0.4773, 0.8789, 0.8865], ["O", 0.1989, 0.7117, 0.7095], ["Ti", 0.4311, 0.4, 0.3307], ["Ba", 0.1639, 0.8924, 0.6215], ["O", 0.6117, 0.4278, 0.1258], ["O", 0.7554, 0.201, 0.6402], ["Ti", 0.5115, 0.8865, 0.5729], ["Ba", 0.9235, 0.3911, 0.9712], ["Ba", 0.1998, 0.4503, 0.1663], ["O", 0.9356, 0.2744, 0.4336], ["Ti", 0.0098, 0.9494, 0.1276], ["O", 0.2807, 0.8593, 0.3176], ["Ba", 0.9708, 0.0372, 0.8638], ["Ba", 0.9579, 0.0618, 0.4279], ["O", 0.5358, 0.7418, 0.5548], ["Ba", 0.3414, 0.3964, 0.6052], ["O", 0.0151, 0.1897, 0.0176], ["O", 0.1139, 0.5291, 0.5835], ["Ba", 0.933, 0.3857, 0.6195], ["O", 0.9923, 0.8465, 0.5088], ["O", 0.3801, 0.0961, 0.2103], ["O", 0.9983, 0.0727, 0.2181], ["O", 0.7728, 0.8094, 0.4448], ["Ti", 0.1814, 0.1603, 0.6646], ["Ti", 0.4069, 0.668, 0.0523], ["O", 0.1226, 0.2944, 0.7166], ["O", 0.5845, 0.8979, 0.9863], ["O", 0.1333, 0.3829, 0.9638], ["O", 0.5134, 0.4879, 0.7383], ["O", 0.8771, 0.6931, 0.6278], ["Ti", 0.455, 0.2161, 0.1789], ["O", 0.7417, 0.0665, 0.8197], ["O", 0.8858, 0.2716, 0.8118], ["Ti", 0.8569, 0.8332, 0.5672], ["Ba", 0.7127, 0.5893, 0.4439], ["O", 0.1661, 0.0543, 0.7661], ["O", 0.755, 0.0389, 0.3697], ["O", 0.5304, 0.3069, 0.601], ["O", 0.3311, 0.5515, 0.0315], ["O", 0.5158, 0.8832, 0.7418], ["O", 0.3176, 0.2784, 0.8498], ["O", 0.6037, 0.0237, 0.6021], ["O", 0.8588, 0.9912, 0.6052], ["O", 0.7006, 0.6314, 0.2238], ["Ti", 0.1414, 0.5805, 0.7159], ["O", 0.6362, 0.3024, 0.8151], ["Ba", 0.7442, 0.7585, 0.0551], ["Ba", 0.4776, 0.4104, 0.9488], ["O", 0.3196, 0.1833, 0.6204], ["Ba", 0.255, 0.1301, 0.0043], ["O", 0.54, 0.5076, 0.3324], ["Ba", 0.0394, 0.6532, 0.4316], ["O", 0.4148, 0.7444, 0.9149], ["O", 0.1741, 0.2308, 0.1785], ["O", 0.3921, 0.3631, 0.1902], ["Ti", 0.2014, 0.7825, 0.2229], ["O", 0.3722, 0.9174, 0.5574], ["O", 0.4537, 0.2613, 0.3724], ["Ti", 0.1977, 0.3591, 0.8371], ["O", 0.7206, 0.4648, 0.6212], ["O", 0.7544, 0.3517, 0.3086], ["O", 0.4638, 0.2096, 0.0357], ["O", 0.01, 0.5762, 0.7948], ["Ti", 0.6099, 0.3916, 0.6873], ["O", 0.5541, 0.6151, 0.0359], ["O", 0.98, 0.3526, 0.2028], ["Ba", 0.3872, 0.6785, 0.4052], ["O", 0.3245, 0.4652, 0.4028], ["O", 0.2895, 0.7757, 0.0988], ["Ba", 0.204, 0.8148, 0.9059], ["O", 0.5464, 0.9216, 0.4109], ["O", 0.1335, 0.0973, 0.5412], ["O", 0.6065, 0.1967, 0.2108], ["Ti", 0.692, 0.3158, 0.1755], ["O", 0.7371, 0.8519, 0.6842], ["O", 0.9084, 0.4997, 0.4031], ["Ti", 0.6884, 0.9129, 0.3594], ["O", 0.8845, 0.9333, 0.0538]]}, "structure_after_r2scan": {"lattice_angstrom": [[12.595, -0.055, 0.239], [-0.055, 12.262, -0.209], [0.239, -0.209, 11.597]], "sites_fractional": [["Ba", 0.7243, 0.0478, 0.0882], ["O", 0.1883, 0.6454, 0.2749], ["O", 0.8179, 0.6337, 0.8718], ["Ti", 0.8877, 0.3757, 0.3272], ["Ba", 0.6293, 0.181, 0.4611], ["Ti", 0.5743, 0.5766, 0.1891], ["Ti", 0.0247, 0.2104, 0.1631], ["Ba", 0.2612, 0.1968, 0.3708], ["O", 0.991, 0.8035, 0.8231], ["O", 0.0636, 0.8287, 0.2168], ["O", 0.766, 0.2721, 0.0787], ["Ba", 0.6174, 0.6615, 0.7681], ["O", 0.6788, 0.8706, 0.22], ["Ti", 0.7102, 0.9624, 0.7225], ["O", 0.3652, 0.9636, 0.8982], ["Ti", 0.7674, 0.2109, 0.7785], ["Ba", 0.4371, 0.1142, 0.7424], ["O", 0.4596, 0.6824, 0.2079], ["Ba", 0.4598, 0.9035, 0.2233], ["Ti", 0.9217, 0.684, 0.7769], ["O", 0.1112, 0.9606, 0.0197], ["O", 0.2469, 0.508, 0.7476], ["Ti", 0.4811, 0.8811, 0.8999], ["O", 0.1963, 0.7245, 0.6531], ["Ti", 0.4417, 0.4023, 0.3081], ["Ba", 0.1952, 0.9144, 0.5601], ["O", 0.5763, 0.4174, 0.1578], ["O", 0.7593, 0.2423, 0.6313], ["Ti", 0.5251, 0.8819, 0.5814], ["Ba", 0.9175, 0.3853, 0.9634], ["Ba", 0.198, 0.4512, 0.1666], ["O", 0.9448, 0.2869, 0.4211], ["Ti", 0.0142, 0.9449, 0.1335], ["O", 0.273, 0.8447, 0.3423], ["Ba", 0.9712, 0.0222, 0.8522], ["Ba", 0.9307, 0.0791, 0.4569], ["O", 0.5341, 0.7341, 0.568], ["Ba", 0.3837, 0.3962, 0.6041], ["O", 0.016, 0.1834, 0.0158], ["O", 0.1129, 0.5305, 0.5409], ["Ba", 0.9308, 0.4055, 0.6151], ["O", 0.9921, 0.8686, 0.5209], ["O", 0.3686, 0.0921, 0.1999], ["O", 0.9965, 0.0726, 0.2287], ["O", 0.7823, 0.8165, 0.4558], ["Ti", 0.1734, 0.1787, 0.6608], ["Ti", 0.4125, 0.6677, 0.0504], ["O", 0.1142, 0.3118, 0.7194], ["O", 0.5688, 0.9041, 0.0156], ["O", 0.1223, 0.4142, 0.9613], ["O", 0.5318, 0.4729, 0.7486], ["O", 0.893, 0.6876, 0.6166], ["Ti", 0.454, 0.1952, 0.1447], ["O", 0.7314, 0.0682, 0.8392], ["O", 0.9005, 0.2366, 0.8063], ["Ti", 0.8646, 0.8364, 0.5854], ["Ba", 0.7037, 0.6015, 0.4498], ["O", 0.1731, 0.0673, 0.7595], ["O", 0.7537, 0.0404, 0.3507], ["O", 0.542, 0.2776, 0.6404], ["O", 0.3419, 0.5472, 0.0339], ["O", 0.5602, 0.889, 0.7621], ["O", 0.3047, 0.3006, 0.8457], ["O", 0.6256, 0.0088, 0.6091], ["O", 0.8416, 0.9869, 0.6416], ["O", 0.7016, 0.6217, 0.2171], ["Ti", 0.146, 0.5893, 0.6743], ["O", 0.6889, 0.3295, 0.8368], ["Ba", 0.7535, 0.7507, 0.0499], ["Ba", 0.4782, 0.3991, 0.9488], ["O", 0.3056, 0.2015, 0.6012], ["Ba", 0.2403, 0.1304, 0.9893], ["O", 0.5247, 0.5293, 0.346], ["Ba", 0.0192, 0.6706, 0.4153], ["O", 0.4295, 0.7395, 0.9051], ["O", 0.1608, 0.235, 0.186], ["O", 0.3821, 0.3263, 0.176], ["Ti", 0.2046, 0.7794, 0.2251], ["O", 0.396, 0.9314, 0.6013], ["O", 0.4654, 0.2922, 0.3957], ["Ti", 0.1941, 0.388, 0.8292], ["O", 0.7202, 0.473, 0.6172], ["O", 0.7417, 0.34, 0.3214], ["O", 0.4625, 0.1839, 0.9939], ["O", 0.0219, 0.5708, 0.7675], ["Ti", 0.6363, 0.3793, 0.6966], ["O", 0.5575, 0.6066, 0.0296], ["O", 0.9667, 0.3553, 0.1884], ["Ba", 0.3641, 0.6604, 0.4225], ["O", 0.3194, 0.4499, 0.3724], ["O", 0.297, 0.7764, 0.0965], ["Ba", 0.2108, 0.8106, 0.8848], ["O", 0.5581, 0.915, 0.4199], ["O", 0.1179, 0.1217, 0.5312], ["O", 0.5926, 0.1855, 0.2045], ["Ti", 0.6746, 0.3108, 0.1866], ["O", 0.7615, 0.8222, 0.7276], ["O", 0.8934, 0.5077, 0.3945], ["Ti", 0.6985, 0.9082, 0.3647], ["O", 0.8921, 0.9236, 0.0624]]}, "run_times": ["r²SCAN and HSE06 on the channel's crystal in our DFT code (8 atoms): 28 s on 16 vCPUs (AMD EPYC).", "melt, quench and vibrations of the glass with PET-MAD, 6 runs (100 atoms): 1,839 to 3,179 s each on 4 vCPUs (AMD EPYC).", "r²SCAN relaxation of the glass in our DFT code, 6 runs (100 atoms): 161 to 1,033 s each on 16 vCPUs (AMD EPYC, Intel Xeon).", "levels of the glass in our DFT code, once with HSE06 and twice with dielectric-dependent PBE0, 6 runs (100 atoms): 462 to 707 s each on 16 vCPUs (AMD EPYC, Intel Xeon).", "melt and quench of the insulator on the channel with PET-MAD, 10 runs (235 atoms): 760 to 1,197 s each on 16 vCPUs (AMD EPYC, Intel Xeon).", "r²SCAN relaxation of the stack in our DFT code, 10 runs (235 atoms): 251 to 952 s each on 16 vCPUs (AMD EPYC, Intel Xeon)."]}